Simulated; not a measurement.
{"formula": "Sr2InAlS5", "space_group": "Cmc2_1", "property": "relaxed structure and formation energy", "method": {"name": "r²SCAN", "program": "dft", "known_error": "On compounds other than oxides and halides in our tests, it missed measured formation enthalpies by 0.06 eV per atom and volumes by 1.6% on average. Its competing phases and elements may have used any of our builds. Put on one zero, their energies agreed within 0.13 meV per atom in nine of ten, but about one magnetic run in fifty ended in another state."}, "notes": ["The hull is built from a list of measured and predicted phases of these elements, in the same method. Most of those were relaxed by a learned potential and then loosely by DFT, which in a few left the potential's cell as it was.", "A label such as Sr1 counts that element's sites, in the structure's order.", "Our list of phases has no other structure of this formula, so none was compared.", "The gap in r²SCAN is typically 20 to 30% too narrow, by our tests."], "values": {"formation_energy_eV_per_atom": -1.689, "energy_above_hull_meV_per_atom": 23, "cohesive_energy_eV_per_atom": 4.4, "band_gap_eV": 2.48, "gap_is_direct": true, "least_direct_gap_eV": 2.48, "density_g_per_cm3": 3.77, "volume_Å3_per_atom": 23.34, "magnetic_order": "none", "dimensions_of_bonding": 3, "is_polar": true, "nearest_neighbours_Å": {"Al–S": 2.21, "In–S": 2.5, "Sr–S": 2.97}, "neighbours": {"Sr1": "8 S at 2.97 to 3.39 Å", "Sr2": "8 S (6 at 2.99 to 3.05 and 2 at 3.51 to 3.61 Å) [1 more S at 4.11 Å]", "In": "6 S at 2.50 to 3.00 Å", "Al": "4 S (1 at 2.21, 1 at 2.28 and 2 at 2.31 Å) [AlS₄ tetrahedron, angles 101 to 115°]", "S1": "2 Al at 2.31 Å (114° apart), 1 In at 3.00 Å and 2 Sr at 3.32 and 3.61 Å", "S2": "2 In at 2.60 Å (96° apart) and 3 Sr (2 at 3.05 and 1 at 3.09 Å)", "S3": "1 Al at 2.28 Å, 2 In at 2.70 Å and 3 Sr (2 at 3.39 and 1 at 3.51 Å)", "S4": "1 In at 2.50 Å and 4 Sr (2 at 2.97 and 2 at 3.01 Å)", "S5": "1 Al at 2.21 Å and 4 Sr (2 at 2.99 and 2 at 3.03 Å)"}, "shortest_distances_of_other_pairs_Å": {"In–Al": 3.55, "Sr–Al": 3.82, "Sr–In": 3.84, "Sr–Sr": 3.88, "In–In": 3.88, "Al–Al": 3.88}, "lowest_mixture_of_other_formulas": [{"formula": "SrAl2S4", "space_group": "Fddd", "share_of_atoms": 0.389, "formation_energy_eV_per_atom": -1.702, "structure_is_from": "the Materials Project"}, {"formula": "SrIn2S4", "space_group": "Fddd", "share_of_atoms": 0.389, "formation_energy_eV_per_atom": -1.293, "structure_is_from": "the Materials Project"}, {"formula": "SrS", "space_group": "Fm-3m", "share_of_atoms": 0.222, "formation_energy_eV_per_atom": -2.464, "structure_is_from": "the Materials Project"}], "energy_above_that_mixture_meV_per_atom": 23}, "structure": {"cell": {"a": 3.877, "b": 17.774, "c": 12.196}, "sites": [["Sr", "4a", 0, 0.1128, 0], ["Sr", "4a", 0, 0.1242, 0.3657], ["In", "4a", 0, 0.2164, 0.6502], ["Al", "4a", 0, 0.4386, 0.2406], ["S", "4a", 0, 0.0476, 0.6396], ["S", "4a", 0, 0.2865, 0.0078], ["S", "4a", 0, 0.3161, 0.2968], ["S", "4a", 0, 0.3557, 0.6791], ["S", "4a", 0, 0.4984, 0.3992]], "relaxed_in": "r²SCAN", "before_relaxation": {"source": "a calculated one from the Alexandria database", "space_group": "Cmc2_1", "cell": {"a": 3.884, "b": 18.154, "c": 12.133}, "sites": [["Sr", "4a", 0, 0.1125, 0], ["Sr", "4a", 0, 0.1201, 0.3696], ["In", "4a", 0, 0.2196, 0.6499], ["Al", "4a", 0, 0.4379, 0.2358], ["S", "4a", 0, 0.0462, 0.6339], ["S", "4a", 0, 0.2845, 0.0045], ["S", "4a", 0, 0.3175, 0.2943], ["S", "4a", 0, 0.3565, 0.681], ["S", "4a", 0, 0.4961, 0.3971]]}}, "notes_on_the_results": {"notes": ["DFT reaches this structure both by itself and after a learned potential has taken the relaxation's first steps. No distortion of lower symmetry was looked for, except any that an order of spins or orbitals brings, so the crystal may be unstable against one.", "Through its 8 S, Sr1 shares faces with 3 Sr, edges with 3 Sr, 3 In and 2 Al, and corners with 4 Sr, 3 In and 2 Al. Through its 8 S, Sr2 shares faces with 3 Sr and 1 In, edges with 3 Sr and 2 In, and corners with 4 Sr, 2 In and 5 Al. Through its 6 S, In shares a face with 1 Sr, edges with 5 Sr, 2 In and 2 Al, and corners with 5 Sr. Through its 4 S, Al shares edges with 2 Sr and 2 In, and corners with 7 Sr and 2 Al (Al–S–Al 114°).", "The formation energy is relative to fcc Sr (ferromagnetic in r²SCAN, unlike the real metal; the moments lower that metal by about 8 meV per Sr atom), tetragonal In, fcc Al and orthorhombic S₈.", "No moments survive from a start with parallel spins.", "The band gap is direct, at Γ."]}, "run_times": {"relaxation_and_ground_state": ["The learned potential PET-MAD, first guess at the structure, which DFT may not use (18 atoms): 15 s on 4 vCPUs (AMD EPYC).", "r²SCAN single point, 3 runs (18 atoms): from 29 s (24 k-points, spin-polarised) to 40 s (120 k-points) on 4 vCPUs (AMD EPYC), summing to 1.7 min.", "r²SCAN relaxation, 2 runs (18 atoms): 30 s (20 k-points, 6 steps) and 46 s (24 k-points, 7 steps) on 4 vCPUs (AMD EPYC).", "r²SCAN single point with band energies (18 atoms, 24 k-points, bands at 48 k-points): 18 s on 16 vCPUs (AMD EPYC).", "r²SCAN single point with band energies (18 atoms, 24 k-points, bands at 4 k-points): 17 s on 4 vCPUs (AMD EPYC).", "Together these used 19 vCPU-minutes."]}}